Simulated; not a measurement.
{"formula": "Ag2InAlTe4", "space_group": "I-4", "property": "point defect", "of": {"defect": "Al on In's site"}, "method": {"name": "r²SCAN+rVV10 supercell at one k-point, searched from several starting structures in PBEsol, corrected for its size, and set against HSE06's band edges", "program": "VASP 6.6.1, with our DFT code for the band edges and the permittivity, and pydefect 0.10.1 for the correction", "known_error": "This sort of defect wasn't checked systematically, but donors' levels deeper than 0.1 eV were 0.4 eV from measured ones on average, and anion vacancies' 0.6 eV; formation energies were 0.5 eV off for Schottky and Frenkel pairs, nearly all in halides, and a like calculation of neutral oxygen vacancies was 0.8 eV off."}, "notes": ["Charges from +2 to −2 were calculated, in a supercell of 48 atoms whose images lie 11.9 Å apart. There, at one mean-value k-point, away from Γ, VASP relaxed 14 defect structures with PBEsol, and then, with r²SCAN+rVV10, the best at each charge that the defect held. A relaxation stops, often at its first step in the second functional, once it is predicted to gain under 4 meV more in the first or 8 meV in the second, and that gain is counted. One that runs out of steps may have up to 50 meV left. The size correction (after Kumagai and Oba) uses a static permittivity of 10.6 to 10.9 by axis.", "An electron that might trap itself beside it wasn't sought. Only the nearest neighbours are listed, so longer bonds may be left out.", "The remaining notes are on the crystal's structure and ground state.", "r²SCAN+rVV10 puts Cu's and Ag's filled d levels too high, so such a compound's gap is typically 0.6 to 1.1 eV too narrow, and can close.", "With spin–orbit coupling a gap in r²SCAN+rVV10 is usually too narrow, so it needn't be nearer the real one than the gap without."], "caution": "Some of these results are doubtful; see the notes after them.", "values": {"host_band_gap_eV": 1.52, "stable_charges": [0], "transition_levels": [], "formation_energy_with_fermi_level_at_valence_band_top_eV": {"0": 0.05}, "formation_energy_with_fermi_level_in_mid_gap_eV": 0.05, "growth_for_these_energies": {"favours_the_defect": "most", "chemical_potentials_from_elements_at_0_K_eV": {"Al": -0.74, "In": -0.45}, "in_equilibrium_with": ["solid AgAlTe₂ from the Materials Project"]}}, "structure": {"cell": {"a": 6.407, "c": 12.401}, "sites": [["Ag", "2a", 0, 0, 0], ["Ag", "2c", 0, 0.5, 0.25], ["In", "2b", 0, 0, 0.5], ["Al", "2d", 0, 0.5, 0.75], ["Te", "8g", 0.2374, 0.2584, 0.8693]], "relaxed_in": "r²SCAN+rVV10", "starting_structure": "a calculated one, made by putting other elements into a structure from the Materials Project or the Crystallography Open Database and relaxing it with the learned potential PET-OMat"}, "ground_state": {"method": "r²SCAN+rVV10", "program": "our DFT code", "energy_above_hull_meV_per_atom": 0, "magnetic_order": "none"}, "notes_on_the_results": {"notes": ["Aligned by the mean electrostatic potential, HSE06's valence-band top lies 0.29 eV below r²SCAN+rVV10's, and its conduction-band bottom 0.15 eV above r²SCAN+rVV10's, whose gap is 1.08 eV with the supercell's settings. These values leave out spin–orbit coupling, which narrows the ground state's gap by 0.18 eV. Unless it is said below, a deep level stays put while those edges move, so its depth changes by that edge's shift.", "The defect is neutral at every Fermi level, with no level in the gap.", "At a charge of 0, it has 4 Te at 2.64 Å, where In had 4 Te at 2.80 Å.", "These numbers aren't settled, and are only for information. With the Fermi level at the valence-band top, the formation energy came out at 4.11 eV at a charge of −2."]}, "run_times": {"this_property": ["Our DFT code, r²SCAN single point, 2 runs (8 atoms): 15 s (36 k-points) and 30 s (144 k-points) on 4 vCPUs (Intel Xeon).", "Our DFT code, r²SCAN single point with band energies, 3 runs (8 atoms): from 8 s (36 k-points, bands at 3 k-points) to 37 s (36 k-points, bands at 49 k-points) on 4 vCPUs, summing to 64 s.", "Our DFT code, HSE06 single point with band energies (8 atoms, 75 k-points, bands at 3 k-points): 99 s on 16 vCPUs (AMD EPYC).", "Our DFT code, r²SCAN DFPT Γ-point phonons, permittivity and Born charges with their ground state (8 atoms, 5×5×5 k-mesh, 7×7×7 k-mesh for the density and further k-points of its own for the field's response): 2.3 min on 16 vCPUs (AMD EPYC).", "pydefect, finite-size charge corrections, 14 runs: 2 to 3 s each on 4 vCPUs (AMD EPYC), summing to 30 s.", "Its runs, timed or not, include those on the perfect crystal, and any on an element, but not those behind its hull of competing phases."]}}